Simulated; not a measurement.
{"formula": "Fr3Lu(PO4)2", "space_group": "P-3m1", "property": "point defect", "of": {"defect": "Zr on Lu's site"}, "method": {"name": "HSE06 supercell at one k-point, with the atoms held where r²SCAN left them after a search in PBEsol, and corrected for its size", "program": "VASP 6.6.1, with our DFT code for the band gap and the permittivities, and pydefect 0.10.1 for the correction", "known_error": "Twenty donors' levels were 0.13 eV from measured ones on average, but the eight deeper than 0.1 eV were 0.3 off and the worst 1.2."}, "notes": ["Charges from +1 to −1 were calculated, in a supercell of 56 atoms whose images lie 10.5 Å apart. There, at one mean-value k-point, away from Γ, VASP relaxed eleven defect structures with PBEsol, and then, with r²SCAN, the best at each charge that the defect held. A relaxation stops, often at its first step in the second functional, once it is predicted to gain under 4 meV more in the first or 8 meV in the second, and that gain is counted. One that runs out of steps may have up to 50 meV left. The size correction (after Kumagai and Oba) uses a static permittivity of 9.5 to 11.4 by axis.", "Where Zr has a partly filled d or f shell, its levels are less sure, since its structures and spins come from semilocal functionals, and a hybrid too can misplace such a shell.", "Only the nearest neighbours are listed, so longer bonds may be left out.", "The remaining notes are on the crystal's structure and ground state.", "Nearly all the compounds of Fr from which the hull is built are copies of like elements' compounds, so a missing competing phase is likelier than usual.", "The gap in r²SCAN is typically 20 to 30% too narrow, by our tests."], "caution": "Some of these results are doubtful; see the notes after them.", "values": {"host_band_gap_eV": 6.08, "stable_charges": [1, 0], "transition_levels": [{"charges": "+1/0", "above_valence_band_eV": 4.85, "below_conduction_band_eV": 1.23}]}, "structure": {"cell": {"a": 5.768, "c": 8.76}, "sites": [["Fr", "1a", 0, 0, 0], ["Fr", "2d", "1/3", "2/3", 0.2264], ["Lu", "1b", 0, 0, 0.5], ["P", "2d", "1/3", "2/3", 0.6967], ["O", "2d", "1/3", "2/3", 0.8714], ["O", "6i", 0.1865, 0.8135, 0.6382]], "relaxed_in": "r²SCAN", "starting_structure": "a guess, made by putting other elements into a known structure and scaling its cell"}, "ground_state": {"method": "r²SCAN", "program": "our DFT code", "energy_above_hull_meV_per_atom": 0, "magnetic_order": "none"}, "notes_on_the_results": {"notes": ["VASP then ran HSE06 on three of the defect's structures and on the perfect cell, with the atoms held. Those are the states that were stable in r²SCAN or might become so, with any other spin that lay lowest in PBEsol but that neither of the two could hold, and the hybrid hasn't tested any other charge. The valence-band top is the perfect cell's highest level, moved by r²SCAN's step from its k-point to the true top, and the gap of 6.1 eV is HSE06's by our DFT code. These values leave out spin–orbit coupling, which hardly changes the ground state's gap.", "As the Fermi level rises through the gap, the defect's charge goes from +1 to 0. (+1/0) lies 4.85 eV above the valence-band top and 1.23 eV below the conduction-band bottom. No negative state was found to be stable in the gap (though the crossing (0/−1) lies only 0.02 eV inside the conduction band).", "Counting from the valence-band top, the study from r²SCAN's energies, in the same gap, has (+1/0) at 4.88 eV.", "At a charge of +1, it has 6 O at 2.12 Å, where Lu had 6 O at 2.22 Å. At a charge of 0, with one unpaired electron and 92% of the atoms' spin on one Zr, it has 6 O at 2.20 Å, where Lu had 6 O at 2.22 Å.", "HSE06 often makes so wide a gap too narrow, by a few tenths of an eV or, in the widest, by over 2 eV, so levels may lie further from one edge or both than is given, and one just inside the true gap may be missed."]}, "run_times": {"this_property": ["Our DFT code, r²SCAN single point (14 atoms, 48 k-points): 12 s on 4 vCPUs (Intel Xeon).", "Our DFT code, HSE06 single point with band energies (14 atoms, 36 k-points, bands at 2 k-points): 2.6 min on 16 vCPUs (Intel Xeon).", "Our DFT code, r²SCAN single point with band energies (14 atoms, 100 k-points, bands at 4 k-points): 16 s on 4 vCPUs (Intel Xeon).", "Our DFT code, r²SCAN DFPT Γ-point phonons, permittivity and Born charges with their ground state (14 atoms, 48 k-points, 4×4×4 k-mesh for the field's response in a reduced basis): 3.2 min on 16 vCPUs (AMD EPYC).", "pydefect, finite-size charge corrections, 13 runs: 2 to 3 s each on 4 vCPUs, summing to 28 s.", "Its runs, timed or not, include those on the perfect crystal, and the semilocal search for the defect's structures."]}}